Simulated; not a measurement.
{"formula": "Pt2Si3", "space_group": "P6_3/mmc", "property": "pair of antisites", "of": {"defect": "Pt and Si on each other's sites", "charge": 0}, "method": {"name": "r²SCAN supercell, relaxed in a fixed cell", "program": "dft", "known_error": "It wasn't checked against measurement; in seven tests a larger cell changed it by up to 0.34 eV, and may change it by more where the two atoms aren't neighbours or leave their sites."}, "notes": ["Two nearby atoms of unlike elements, from among Pt and Si, were exchanged in a supercell of 70 atoms that repeats every 10.3 Å, and all atoms were relaxed in the fixed cell.", "An element's sites are numbered in the order in which the structure lists them.", "The values leave out spin–orbit coupling."], "structure": {"cell": {"a": 3.91, "c": 12.011}, "sites": [["Pt", "4f", "1/3", "2/3", 0.1369], ["Si", "2b", 0, 0, 0.25], ["Si", "4f", "1/3", "2/3", 0.5648]], "relaxed_in": "r²SCAN", "starting_structure": "a calculated one from the Materials Project"}, "values": {"energy_to_exchange_two_nearby_atoms_eV": 1.59}, "ground_state": {"method": "r²SCAN", "program": "dft", "energy_above_hull_meV_per_atom": 17, "magnetic_order": "none"}, "notes_on_the_results": {"notes": ["The cheapest pair is Pt–Si2 (2.42 Å), whose exchange takes 1.59 eV.", "The mean distance to the atoms that were nearest to each site goes from 2.51 to 2.51 Å with Si on Pt's site (6 Si and 1 Pt, which end at 2.33 to 2.72 Å) and from 2.42 to 2.70 Å with Pt on Si2's site (1 Si and 3 Pt, which end at 2.34 to 2.86 Å). The distances that shorten by 0.4 Å or more, to under 3.6 Å, are 2 Pt–Si from 3.17 to 2.62 Å and 1 Si–Si from 3.91 to 3.50 Å.", "A learned potential (PET-OMat) gave DFT its first guesses, and found no other low minimum by pushing the atoms around this pair, leaving aside any in which it goes back. Also relaxed: Pt–Si1 (2.63 Å), 0.09 eV higher."]}, "run_times": {"this_property": ["The learned potential PET-OMat, relaxations of a supercell with an antisite pair (70 atoms, 2 defect positions): 62 s on 16 vCPUs (AMD EPYC).", "r²SCAN relaxation in a fixed cell, 3 runs (70 atoms, 3×3×3 k-mesh): from 2.5 min (7 steps) to 3.5 min (8 steps) on 16 vCPUs (AMD EPYC), summing to 8.6 min.", "r²SCAN single point, 7 runs (70 atoms): from 2.1 min (3×3×3 k-mesh, spin-polarised) to 7.6 min (180 k-points) on 16 vCPUs (AMD EPYC), summing to 32 min.", "r²SCAN single point, 2 runs (10 atoms): 9 s (189 k-points) and 21 s (1,260 k-points) on 4 vCPUs (AMD EPYC).", "Together these used 11 vCPU-hours.", "Its runs, timed or not, include those on the perfect crystal."]}}